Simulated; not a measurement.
{"formula": "Y2C3", "space_group": "I-43d", "property": "pair of antisites", "of": {"defect": "C and Y on each other's sites", "ends_as": "another defect, in which an exchanged atom lies far from the site that it was given", "charge": 0}, "method": {"name": "r²SCAN supercell, relaxed in a fixed cell", "program": "dft", "known_error": "It wasn't checked against measurement; in seven tests a larger cell changed it by up to 0.34 eV, and may change it by more where the two atoms aren't neighbours or leave their sites."}, "notes": ["Two nearby atoms of unlike elements, from among C and Y, were exchanged in a supercell of 80 atoms that repeats every 11.7 Å, and all atoms were relaxed in the fixed cell."], "caution": "Some of these results are doubtful; see the notes after them.", "values": {"energy_to_exchange_two_nearby_atoms_eV": 8.91}, "structure": {"cell": {"a": 8.243}, "sites": [["Y", "16c", 0.0501, 0.0501, 0.0501], ["C", "24d", 0.2944, 0, 0.25]], "relaxed_in": "r²SCAN", "starting_structure": "a calculated one from the Materials Project"}, "ground_state": {"method": "r²SCAN", "program": "dft", "energy_above_hull_meV_per_atom": 70, "magnetic_order": "none"}, "notes_on_the_results": {"notes": ["The cheapest pair that stays exchanged is C–Y (3.75 Å), whose exchange takes 8.91 eV.", "The exchanged Y ends 1.4 Å and the exchanged C ends 1.6 Å from the site that it was given, so the energy is that of what the swap turns into, and not of a plain pair of antisites. The distances that shorten by 0.4 Å or more, to under 3.6 Å, are 1 Y–Y from 3.57 to 3.14 Å, 2 C–Y from 3.20 to 2.37 Å, 1 C–Y from 2.82 to 2.36 Å, 2 C–C from 2.51 to 1.38 Å, 1 C–Y from 3.61 to 2.46 Å, 1 C–Y from 3.76 to 2.50 Å and 18 more, which may include new bonds. Besides, 3 Y and 5 C move by 0.6 to 1.6 Å.", "The swap is set against the supercell relaxed without it, which lies 0.19 eV under the undistorted crystal. A learned potential (PET-OMat) finds the crystal itself ready to distort, as DFT does, so DFT started from the undistorted crystal. Other minima weren't looked for, and one may be lower. C–Y (2.82 Å), C–Y (2.51 Å) and C–Y (2.63 Å) don't count, since on relaxing one of the two atoms goes back to its own site. The relaxation kept any symmetry that the pair has, which may be all that stops its atoms from going back."]}, "run_times": {"this_property": ["The learned potential PET-OMat, relaxations of a supercell with an antisite pair, 2 runs (80 atoms): 77 s (1 defect position) and 2.3 min (3 defect positions) on 16 vCPUs.", "r²SCAN relaxation in a fixed cell, 5 runs (80 atoms, 16 k-points): from 2.0 min (11 steps) to 5.6 min (39 steps) on 16 vCPUs (AMD EPYC), summing to 17 min.", "r²SCAN single point, 2 runs (20 atoms): 10 s (4×4×4 k-mesh) and 27 s (500 k-points) on 4 vCPUs (AMD EPYC).", "r²SCAN single point, 2 runs (80 atoms, 5×5×5 k-mesh): 3.7 to 4.3 min each on 16 vCPUs (AMD EPYC).", "Together these used 7.8 vCPU-hours.", "Its runs, timed or not, include those on the perfect crystal."]}}